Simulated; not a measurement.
{"material": "amorphous SiO₂/largely crystalline HfO₂ with an oxide layer of 75% Sr and 25% Al", "family": "dipole layers between amorphous silica and largely crystalline hafnia", "design": {"dopant": "Al", "codopant": "Sr", "share": 75}, "added_cations_1e14_per_cm2": {"Al": 1.81, "Sr": 5.44}, "method": "Learned potentials made this structure. NEP89 quenched the two films, and PET-MAD relaxed them, and then, with every mass set to 25 u, melted the middle of the stack at 5000 K, held it at 3200 K for 4.5 ps, cooled it to 1400 K in 9 ps and then to 100 K, and relaxed it. r²SCAN at 500 eV (PAW, Γ point, dipole correction) then relaxed it for up to 12 steps, towards 0.12 eV/Å. Atoms tagged 0 stayed where the potentials put them, and those tagged 2 moved as one body. The undoped stacks' and crystalline oxides' values were calculated beforehand in the DFT code, with the same PAW files. A threshold shift is the vacuum step of a blank, which is the same stack with a layer of HfO₂, less this stack's.", "check_against_measurements": "This method missed its check: for six elements, differences between mean shifts were 0.32 V off, where 0.25 was allowed and predicting no change gives 0.44. That supports a large change's direction, and not its size. The other quantities are unchecked. Measured with Al alone, in other stacks: +40 mV for each 10¹⁴/cm² (Suarez-Segovia et al., IEEE Electron Device Letters), and +0.12 V for 0.56 nm of its oxide (Zheng et al., IEEE Transactions on Electron Devices, 2022). Measured with Sr alone, in other stacks: the most negative of five caps of unknown dose (Kirsch et al., Applied Physics Letters, 2008), whose shifts were 0.25 to 0.6 V in size (Sivasubramani et al., VLSI Symposium 2007).", "limits": "There is no silicon channel, gate metal or fixed charge, and the layer was put at the interface by hand. The potentials have no explicit long-range electrostatics. PET-MAD's energies favour large dipoles more than r²SCAN's do, so it probably exaggerates differences between layers. The slab's free faces can set its gap. The melt's height is fixed by an assumed volume for each oxide, which the added thickness mostly repeats.", "note": "This is one small glass. Its step scatters from glass to glass by 0.6 to 1.2 V, depending on the layer, so only the mean of many is a prediction. A state's shares are as the DFT code divides it among the atoms, and another division would give other shares.", "zero_of_the_shifts": "The blank only adds HfO₂ to HfO₂, which should shift nothing, yet its vacuum step lies 0.26 ± 0.05 V from that of the stack with no layer, for an unknown cause. So the zero of these shifts is unsure by about that much, and those from the blank were mostly more negative than the measured ones.", "threshold_shift_of_all_cells_V": {"mean": -0.864, "standard_error": 0.083, "cells": 128, "mean_from_the_stack_with_no_layer": -0.599}, "r2SCAN": {"vacuum_step_hafnia_less_silica_eV": -2.118, "slab_gap_eV": 2.201, "highest_filled_state_shares": {"O": 0.95, "Si": 0.03, "Hf": 0.0, "Sr": 0.02, "Al": 0.0}, "lowest_empty_state_shares": {"O": 0.41, "Si": 0.02, "Hf": 0.55, "Sr": 0.02, "Al": 0.0}, "threshold_shift_V": 0.533, "largest_force_left_eV_per_angstrom": 0.111, "dopants": {"Al": {"effective_coordination_number": 4.47, "oxygen_bond_angstrom": 1.825, "share_of_its_oxygens_on_Si": 0.22, "share_of_its_oxygens_on_Hf": 0.78}, "Sr": {"effective_coordination_number": 4.97, "oxygen_bond_angstrom": 2.545, "share_of_its_oxygens_on_Si": 0.76, "share_of_its_oxygens_on_Hf": 0.45}}, "Si_O_Si_bridges": 40, "oxygens_on_one_Si": 16, "O_O_bonds": 0}, "structure_from_the_learned_potentials": {"cell_angstrom": [10.5, 10.5, 29.0], "elements": "O O Si O O O O Si O O O Si O O O Si O Si Si O O O O O O O Si O Si Si O O O Si O O Si O Si O Si O O O O Si O O Si O Si O O O O Si O O Si O O Si Si O O Si Si O Si Si O O O Hf O Hf O Hf Hf Hf Hf Hf O O O O O Hf O O O O O O O Hf O Hf O Hf O Hf O O Hf O Hf O Hf O O O Hf O O O O Hf O O O O O Hf O Hf Hf O O O Hf O Hf O O O O Hf O Hf O O O O Sr O Sr O O Sr O O Sr Sr Sr O O Al Al O O", "tags": "01110110011110011111010011011001010100000110011000001100011110110000110111122212122222121112121122212221112212111122212212121121121111112222212111111111111111111", "positions_angstrom": [[8.967, 6.445, 8.314], [9.177, 7.114, 17.973], [8.255, 0.049, 12.363], [4.874, 6.981, 9.699], [9.405, 0.626, 8.2], [8.204, 6.26, 12.993], [9.129, 5.103, 10.531], [9.169, 3.607, 6.445], [5.308, 5.463, 5.486], [5.642, 3.016, 13.858], [7.835, 8.954, 12.651], [7.11, 7.534, 12.971], [3.04, 8.583, 12.304], [7.286, 8.563, 8.078], [1.901, 3.538, 7.727], [1.811, 0.204, 16.422], [8.468, 0.199, 10.754], [2.203, 3.929, 9.343], [9.709, 10.434, 9.669], [2.926, 9.409, 9.842], [4.008, 9.13, 7.567], [3.645, 4.824, 9.403], [6.119, 5.39, 7.919], [0.86, 5.498, 8.987], [5.307, 9.21, 10.931], [9.445, 0.456, 13.362], [3.455, 10.267, 8.562], [7.555, 3.734, 12.187], [3.724, 9.562, 11.269], [6.698, 5.622, 6.367], [3.082, 10.198, 5.405], [0.532, 0.445, 10.323], [2.336, 0.606, 7.738], [5.823, 7.278, 15.687], [7.866, 4.524, 6.02], [3.704, 0.676, 11.611], [9.377, 0.523, 6.573], [7.292, 7.122, 6.011], [1.704, 3.716, 6.124], [3.676, 7.601, 5.271], [1.979, 0.696, 6.144], [0.639, 9.562, 16.399], [5.924, 6.935, 12.034], [3.804, 6.419, 7.451], [4.608, 0.813, 9.085], [0.812, 4.854, 13.787], [5.446, 2.545, 11.141], [8.884, 2.026, 6.121], [8.414, 7.812, 8.988], [9.402, 3.874, 8.03], [4.685, 5.792, 8.642], [0.396, 0.261, 5.996], [1.487, 4.107, 10.804], [9.948, 4.367, 12.99], [2.661, 4.949, 5.561], [9.754, 5.168, 8.935], [0.123, 4.007, 5.763], [6.987, 1.079, 12.752], [6.404, 2.6, 12.487], [1.842, 3.568, 13.951], [7.475, 7.554, 10.279], [7.172, 8.71, 6.444], [8.685, 4.896, 12.08], [2.96, 2.488, 9.896], [8.358, 9.813, 6.075], [4.127, 9.036, 5.95], [3.829, 6.07, 5.868], [2.122, 2.226, 5.568], [5.912, 7.738, 10.642], [4.255, 1.714, 10.41], [5.762, 9.239, 5.778], [9.65, 8.778, 9.378], [0.466, 4.942, 15.405], [7.266, 3.098, 18.289], [2.831, 0.106, 15.209], [3.852, 9.33, 22.194], [0.351, 5.449, 23.674], [2.1, 1.493, 23.297], [3.95, 8.32, 18.262], [7.348, 4.086, 22.204], [5.553, 5.714, 19.648], [2.101, 6.746, 23.302], [9.091, 5.496, 21.722], [7.353, 7.894, 23.729], [9.088, 0.245, 21.711], [0.35, 7.892, 23.725], [3.837, 9.608, 19.964], [0.35, 4.083, 22.199], [7.353, 9.596, 20.05], [5.869, 5.657, 15.492], [5.418, 1.832, 18.06], [5.603, 8.216, 21.913], [9.137, 1.893, 17.957], [2.099, 5.495, 21.719], [0.36, 6.861, 19.788], [0.236, 8.374, 18.296], [7.348, 2.641, 23.727], [7.35, 9.332, 22.194], [9.097, 2.97, 21.91], [9.089, 5.741, 19.619], [9.1, 8.216, 21.91], [0.349, 9.331, 22.196], [7.345, 0.199, 23.668], [0.342, 4.325, 20.06], [7.346, 8.275, 18.356], [7.399, 6.856, 19.83], [9.096, 1.495, 23.296], [5.599, 2.969, 21.913], [2.314, 0.736, 19.681], [5.602, 5.498, 21.72], [4.032, 1.677, 20.11], [2.427, 2.458, 18.402], [0.302, 3.095, 18.488], [2.614, 10.333, 17.822], [3.852, 0.196, 23.667], [2.102, 2.966, 21.908], [0.351, 2.639, 23.72], [9.078, 0.483, 19.557], [5.598, 0.246, 21.709], [3.851, 7.89, 23.724], [7.371, 4.341, 20.033], [2.101, 8.216, 21.91], [5.587, 7.11, 18.19], [5.602, 6.745, 23.307], [5.674, 9.654, 17.984], [2.061, 3.555, 15.995], [5.598, 1.492, 23.297], [6.178, 7.919, 14.234], [3.719, 4.365, 20.024], [0.342, 0.198, 23.667], [5.646, 0.437, 19.592], [9.07, 4.388, 18.071], [2.055, 5.784, 19.488], [5.479, 4.248, 18.297], [3.754, 6.87, 19.745], [7.354, 1.607, 19.726], [7.347, 5.449, 23.684], [9.099, 6.746, 23.306], [3.847, 2.638, 23.726], [3.85, 4.082, 22.201], [2.097, 0.243, 21.714], [1.609, 4.665, 17.739], [3.85, 5.448, 23.676], [2.062, 7.523, 17.951], [1.203, 1.965, 11.89], [0.394, 1.578, 19.79], [9.269, 0.6, 15.752], [1.058, 1.741, 16.36], [1.421, 6.226, 13.249], [2.009, 6.611, 10.869], [8.947, 9.678, 17.997], [4.385, 7.955, 16.111], [8.599, 5.554, 15.92], [5.005, 0.85, 15.845], [2.448, 8.12, 14.515], [4.006, 3.384, 15.982], [0.373, 9.587, 19.89], [5.624, 3.922, 15.398], [4.141, 3.013, 18.838], [7.065, 3.246, 16.234], [7.239, 7.725, 16.39]]}, "structure_after_r2SCAN": {"cell_angstrom": [10.5, 10.5, 29.0], "elements": "O O Si O O O O Si O O O Si O O O Si O Si Si O O O O O O O Si O Si Si O O O Si O O Si O Si O Si O O O O Si O O Si O Si O O O O Si O O Si O O Si Si O O Si Si O Si Si O O O Hf O Hf O Hf Hf Hf Hf Hf O O O O O Hf O O O O O O O Hf O Hf O Hf O Hf O O Hf O Hf O Hf O O O Hf O O O O Hf O O O O O Hf O Hf Hf O O O Hf O Hf O O O O Hf O Hf O O O O Sr O Sr O O Sr O O Sr Sr Sr O O Al Al O O", "tags": "01110110011110011111010011011001010100000110011000001100011110110000110111122212122222121112121122212221112212111122212212121121121111112222212111111111111111111", "positions_angstrom": [[8.967, 6.445, 8.314], [9.529, 6.698, 17.787], [8.397, -0.034, 12.288], [4.904, 6.974, 9.708], [9.405, 0.626, 8.2], [8.318, 6.167, 12.944], [9.143, 5.057, 10.513], [9.169, 3.607, 6.445], [5.308, 5.463, 5.486], [5.745, 2.802, 13.788], [8.029, 8.87, 12.605], [7.268, 7.465, 12.918], [3.098, 8.554, 12.279], [7.286, 8.563, 8.078], [1.901, 3.538, 7.727], [2.155, -0.132, 16.253], [8.532, 0.165, 10.69], [2.179, 3.938, 9.343], [9.765, 10.381, 9.612], [2.977, 9.384, 9.844], [4.008, 9.13, 7.567], [3.601, 4.878, 9.422], [6.119, 5.39, 7.919], [0.86, 5.498, 8.987], [5.368, 9.191, 10.968], [9.625, 0.392, 13.225], [3.455, 10.267, 8.562], [7.695, 3.601, 12.192], [3.779, 9.548, 11.262], [6.698, 5.622, 6.367], [3.082, 10.198, 5.405], [0.62, 0.306, 10.249], [2.336, 0.606, 7.738], [6.105, 6.998, 15.554], [7.866, 4.524, 6.02], [3.752, 0.664, 11.602], [9.377, 0.523, 6.573], [7.292, 7.122, 6.011], [1.704, 3.716, 6.124], [3.676, 7.601, 5.271], [1.979, 0.696, 6.144], [1.009, 9.19, 16.136], [6.008, 6.898, 12.049], [3.804, 6.419, 7.451], [4.608, 0.813, 9.085], [1.046, 4.686, 13.621], [5.58, 2.456, 11.091], [8.884, 2.026, 6.121], [8.414, 7.812, 8.988], [9.402, 3.874, 8.03], [4.685, 5.792, 8.642], [0.396, 0.261, 5.996], [1.399, 4.021, 10.774], [10.059, 4.295, 12.988], [2.661, 4.949, 5.561], [9.754, 5.168, 8.935], [0.123, 4.007, 5.763], [7.105, 0.939, 12.729], [6.537, 2.463, 12.422], [2.04, 3.359, 13.727], [7.505, 7.551, 10.291], [7.172, 8.71, 6.444], [8.79, 4.797, 12.059], [3.04, 2.538, 9.921], [8.358, 9.813, 6.075], [4.127, 9.036, 5.95], [3.829, 6.07, 5.868], [2.122, 2.226, 5.568], [5.94, 7.713, 10.66], [4.304, 1.712, 10.406], [5.762, 9.239, 5.778], [9.682, 8.74, 9.332], [0.807, 4.749, 15.262], [7.611, 2.694, 18.08], [3.245, -0.188, 15.102], [4.198, 8.891, 21.982], [0.696, 5.01, 23.462], [2.445, 1.054, 23.086], [4.282, 7.907, 18.107], [7.693, 3.647, 21.992], [5.889, 5.291, 19.449], [2.446, 6.306, 23.09], [9.436, 5.057, 21.511], [7.698, 7.454, 23.517], [9.434, -0.194, 21.499], [0.696, 7.452, 23.513], [4.181, 9.206, 19.776], [0.695, 3.644, 21.988], [7.712, 9.174, 19.854], [6.121, 5.41, 15.218], [5.759, 1.418, 17.795], [5.949, 7.776, 21.702], [9.461, 1.464, 17.74], [2.445, 5.056, 21.507], [0.704, 6.443, 19.599], [0.592, 7.954, 18.112], [7.693, 2.202, 23.515], [7.695, 8.893, 21.983], [9.442, 2.53, 21.699], [9.445, 5.312, 19.402], [9.445, 7.776, 21.699], [0.694, 8.892, 21.984], [7.69, -0.24, 23.457], [0.678, 3.896, 19.856], [7.697, 7.85, 18.184], [7.749, 6.416, 19.638], [9.441, 1.056, 23.085], [5.944, 2.53, 21.701], [2.659, 0.355, 19.504], [5.947, 5.058, 21.509], [4.408, 1.276, 19.884], [2.738, 2.044, 18.257], [0.637, 2.654, 18.283], [2.844, 9.915, 17.687], [4.197, -0.243, 23.456], [2.447, 2.527, 21.696], [0.696, 2.2, 23.508], [9.415, 0.055, 19.354], [5.943, -0.193, 21.497], [4.196, 7.451, 23.513], [7.713, 3.903, 19.819], [2.446, 7.777, 21.698], [5.929, 6.702, 18.022], [5.947, 6.306, 23.095], [6.037, 9.224, 17.802], [2.314, 3.266, 15.762], [5.944, 1.052, 23.086], [6.396, 7.896, 14.218], [4.061, 3.935, 19.803], [0.688, -0.241, 23.455], [5.989, 0.03, 19.362], [9.402, 3.967, 17.853], [2.394, 5.36, 19.283], [5.819, 3.85, 18.081], [4.092, 6.446, 19.571], [7.688, 1.187, 19.504], [7.692, 5.01, 23.473], [9.444, 6.307, 23.095], [4.192, 2.199, 23.515], [4.196, 3.643, 21.99], [2.443, -0.196, 21.503], [1.904, 4.256, 17.551], [4.196, 5.009, 23.464], [2.403, 7.088, 17.768], [1.252, 1.844, 11.791], [0.712, 1.151, 19.6], [9.592, 0.151, 15.595], [1.383, 1.398, 16.17], [1.647, 6.058, 13.096], [2.013, 6.685, 10.747], [9.312, 9.255, 17.793], [4.646, 7.571, 16.025], [8.893, 5.176, 15.695], [5.431, 0.623, 15.387], [2.731, 7.814, 14.442], [4.245, 3.157, 15.896], [0.688, 9.148, 19.713], [5.86, 3.696, 15.318], [4.475, 2.595, 18.583], [7.346, 2.986, 16.035], [7.573, 7.3, 16.224]]}, "run_times": ["melt and quench of 2 cells with the learned potential PET-MAD, 64 runs (161 atoms): 2,512 to 5,317 s each on 4 vCPUs (AMD EPYC, Intel Xeon).", "r²SCAN relaxation, 128 runs (161 atoms): 124 to 1,238 s each on 16 vCPUs (AMD EPYC, Intel Xeon).", "HSE06 single point, 4 runs (161 atoms): 548 to 778 s each on 16 vCPUs (AMD EPYC, Intel Xeon)."]}